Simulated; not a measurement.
{"formula": "C10H21ClN2O", "space_group": "P2_1", "property": "refractive index and optical absorption", "method": {"name": "r²SCAN+rVV10 by independent particles, moved to HSE06's gap, without excitons, local fields, phonons or spin–orbit coupling", "program": "dft", "known_error": "In our tests on three crystals of molecules or rare-gas atoms the refractive index was 6 to 9% too high, partly because their relaxed cells are denser than the measured ones."}, "notes": ["The onsets rest on HSE06's gap, which is too narrow in such crystals, and leave out excitons, which lower a real edge and so take back much of that error, or reverse it. In our two tests, that gap lay 0.3 and 0.4 eV above the measured edge of absorption.", "Coordinates of k are in the reciprocal axes of the conventional cell.", "The remaining notes are on the crystal's structure and ground state.", "In a crystal of molecules, the gap in r²SCAN+rVV10 was typically 35 to 45% narrower than by G₀W₀ in our tests."], "caution": "Some of these results are doubtful; see the notes after them.", "structure": {"cell": {"a": 5.26, "b": 11.459, "c": 9.775, "beta": 102.81}, "sites": [["C", "2a", 0.0206, 0, 0.2876], ["C", "2a", 0.0498, 0.9105, 0.0618], ["C", "2a", 0.072, 0.5962, 0.5034], ["C", "2a", 0.0906, 0.8066, 0.8492], ["C", "2a", 0.1314, 0.4697, 0.8589], ["C", "2a", 0.1603, 0.0367, 0.5838], ["C", "2a", 0.2178, 0.6737, 0.442], ["C", "2a", 0.2486, 0.4544, 0.1666], ["C", "2a", 0.4157, 0.3134, 0.562], ["C", "2a", 0.4392, 0.7344, 0.5181], ["H", "2a", 0.0242, 0.2652, 0.2446], ["H", "2a", 0.0768, 0.9198, 0.3474], ["H", "2a", 0.1293, 0.9422, 0.5842], ["H", "2a", 0.1463, 0.8352, 0.1197], ["H", "2a", 0.118, 0.526, 0.177], ["H", "2a", 0.1956, 0.9719, 0.0407], ["H", "2a", 0.2006, 0.0467, 0.2817], ["H", "2a", 0.1562, 0.6872, 0.3299], ["H", "2a", 0.2083, 0.7434, 0.9189], ["H", "2a", 0.2017, 0.0696, 0.691], ["H", "2a", 0.215, 0.2975, 0.0519], ["H", "2a", 0.2177, 0.8733, 0.8214], ["H", "2a", 0.2134, 0.5491, 0.9131], ["H", "2a", 0.2065, 0.2985, 0.5257], ["H", "2a", 0.2934, 0.4114, 0.8528], ["H", "2a", 0.3323, 0.0512, 0.5405], ["H", "2a", 0.292, 0.6179, 0.6954], ["H", "2a", 0.3323, 0.4143, 0.2674], ["H", "2a", 0.4015, 0.4872, 0.118], ["H", "2a", 0.4691, 0.2988, 0.6751], ["H", "2a", 0.5475, 0.9047, 0.4599], ["O", "2a", 0.4785, 0.2254, 0.3512], ["N", "2a", 0.0932, 0.3636, 0.0765], ["N", "2a", 0.135, 0.5722, 0.6403], ["Cl", "2a", 0.3319, 0.1672, 0.9392]], "relaxed_in": "r²SCAN+rVV10", "starting_structure": "a measured one from the Crystallography Open Database"}, "values": {"refractive_index_at_long_wavelengths": 1.66, "electronic_permittivity": 2.77, "refractive_index_at_589_nm": 1.7, "refractive_index_at_589_nm_by_polarisation": {"nearly perpendicular to the ab plane": 1.68, "along b": 1.69, "at 9° from a": 1.72}, "birefringence_at_long_wavelengths": 0.024, "birefringence_at_589_nm": 0.042, "abbe_number": 25, "onset_of_direct_absorption_at_1_per_μm_eV": 4.03, "onset_above_band_gap_eV": 0.0, "onset_of_direct_absorption_at_10_per_μm_eV": 4.03, "direct_absorption_at_589_nm_per_μm": 0, "efficiency_of_an_ideal_solar_cell_0.5_μm_thick_by_direct_absorption_percent": 0.0}, "ground_state": {"method": "r²SCAN+rVV10", "program": "dft", "energy_above_hull_meV_per_atom": 116, "magnetic_order": "none"}, "notes_on_the_results": {"notes": ["Every transition is moved up by 0.81 eV, which makes the least direct gap 4.03 eV, as in HSE06. That is also its band gap.", "The transition across r²SCAN+rVV10's least direct gap, at the zone-boundary point k = (0.5, 0, −0.5), is allowed: its Kane energy 2|p|²/m is 1.35 eV, as a mean over polarisations. That is summed over the 2 transitions within about 0.03 eV of the lowest. Another strong transition lies only 0.13 eV higher, and isn't counted.", "Some polarisation reaches 1 per μm at 4.03 eV, but from 5.07 to 6.44 eV none does, and only at 6.51 eV do they all. The first polarisation lies at 5° from a and the last along b, 90° apart. In between, the strongest absorption falls back to 0.00 per μm, at 5.61 eV.", "Up to 11 eV, the mean ε₂, smoothed by 0.1 eV, has peaks of 2.2 at 4.2 eV, 1.9 at 6.7 eV and 1.7 at 7.7 eV.", "A weaker band lies below the main absorption, and the onset at 1 per μm may be either's.", "The remaining notes are on the crystal's structure and ground state.", "Its volume ends 5% smaller than in the measured structure from which it began. The calculation leaves out thermal and zero-point expansion."]}, "run_times": {"this_property": ["HSE06 single point with band energies (70 atoms, 12 k-points, bands at 6 k-points): 35 s on 16 vCPUs (AMD EPYC).", "r²SCAN+rVV10 single point with independent-particle optics (70 atoms, 36 k-points, 18-point k-mesh for the optics, 236 bands, k·p interpolation between the k-points): 50 s on 16 vCPUs (AMD EPYC).", "r²SCAN+rVV10 single point with independent-particle optics (70 atoms, 36 k-points, 1 k-point for the optics, 93 empty bands): 33 s on 16 vCPUs (AMD EPYC).", "Together these used 31 vCPU-minutes."]}}